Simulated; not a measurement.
{"formula": "NbMnSi", "space_group": "Pnma", "property": "electric field gradients and quadrupole couplings", "method": {"name": "r²SCAN", "program": "dft", "known_error": "In our tests on 74 crystals, none a known magnet or with a U, 83 quadrupole couplings lay typically 10% from the measured ones, but small ones can be far off, and in four salts with nearly degenerate d orbitals Fe's Mössbauer splittings were mostly 1.6 to 3 times too large."}, "notes": ["The gradients are for atoms at rest. Vzz is the tensor's principal value of largest size. A coupling is the size of eQVzz/h, for the isotope's tabulated quadrupole moment Q (Stone, IAEA, INDC(NDS)-0833, 2021).", "The gradients are those of the magnetic state, whose order, uneven filling of the orbitals or slight distortion can give a site a gradient or an asymmetry that the structure's symmetry forbids. Where it makes a site's atoms differ, the largest is given. An NQR line leaves out the hyperfine field of that order, which would split it.", "The remaining notes are on the crystal's structure and ground state.", "r²SCAN can give a metal moments that are too large, or that the real one lacks, and can choose the wrong order."], "caution": "Some of these results are doubtful; see the notes after them.", "structure": {"cell": {"a": 6.351, "b": 3.545, "c": 7.521}, "sites": [["Nb", "4c", 0.0356, 0.25, 0.1737], ["Mn", "4c", 0.137, 0.25, 0.5619], ["Si", "4c", 0.2629, 0.25, 0.8703]], "relaxed_in": "r²SCAN", "starting_structure": "a calculated one from the Open Quantum Materials Database"}, "values": {"sites": {"Nb": {"Vzz_1e21_V_per_m2": -2.11, "asymmetry": 0.68, "Vzz_axis": "at 88° to its shortest bond (to Si)", "isotope": "93Nb", "quadrupole_coupling_size_MHz": 16.4, "highest_NQR_line_MHz": 2.62}, "Mn": {"Vzz_1e21_V_per_m2": -1.24, "asymmetry": 0.72, "isotope": "55Mn", "quadrupole_coupling_size_MHz": 9.9, "highest_NQR_line_MHz": 2.74}, "Si": {"Vzz_1e21_V_per_m2": 0.42, "asymmetry": 0.41}}}, "ground_state": {"method": "r²SCAN", "program": "dft", "energy_above_hull_meV_per_atom": 0, "magnetic_order": "ferromagnetic"}, "notes_on_the_results": {"notes": ["By Löwdin's projections, Nb's d orbitals hold 4.46 electrons, and dxy + dx²−y² − (dxz + dyz)/2 − dz² is +0.04, with z along the axis of Vzz. These counts move charge from anions to cations, so they compare only between sites with like neighbours, and to about 0.03 electron. A positive imbalance makes Vzz more positive, but uneven p orbitals, which aren't counted, often outweigh it.", "At Mn and Si, a coarser mesh of k-points may change the gradient by up to a quarter, or by 0.04 × 10²¹ V/m² where it is small."]}, "run_times": {"this_property": ["r²SCAN single point with electric field gradients, 2 runs (12 atoms, spin-polarised): 35 s (540 k-points) and 68 s (1,092 k-points) on 16 vCPUs (AMD EPYC).", "r²SCAN single point (12 atoms, 540 k-points, spin-polarised): 42 s on 16 vCPUs (AMD EPYC).", "Together these used 39 vCPU-minutes."]}}